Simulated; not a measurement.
{"formula": "CsClO3", "space_group": "R3m", "property": "Bader charges", "method": {"name": "r²SCAN, with Bader's analysis of the density", "program": "our DFT code", "known_error": "In our tests on over 100 crystals, our DFT code's and VASP's mean charges of an element differed by 0.01 e in the median, and by about 0.3 e at most, in perchlorates, where our DFT code's match a calculation with all the electrons."}, "notes": ["A Bader charge is not an oxidation state: in a salt it's usually smaller, and in an alloy it also counts how the atoms share the space.", "Our own script averages the atoms' charges, and gives any maximum of the density on a bond between two like atoms of a non-metal or metalloid to those atoms.", "The remaining notes are on the crystal's structure and ground state.", "The gap in r²SCAN is typically 20 to 30% too narrow, by our tests."], "values": {"mean_charges_e": {"Cs": 0.91, "Cl": 2.14, "O": -1.02}, "mean_basin_volumes_Å3": {"Cs": 35.7, "Cl": 12.1, "O": 16.8}}, "structure": {"cell": {"a": 6.434, "c": 8.211}, "sites": [["Cs", "3a", 0, 0, 0], ["Cl", "3a", 0, 0, 0.4644], ["O", "9b", 0.1241, 0.8759, 0.3953]], "relaxed_in": "r²SCAN", "starting_structure": "a measured one from the Crystallography Open Database"}, "ground_state": {"method": "r²SCAN", "program": "our DFT code", "energy_above_hull_meV_per_atom": 90, "magnetic_order": "none"}, "run_times": {"this_property": ["Our DFT code, r²SCAN single point with Bader charges (5 atoms, 500 k-points): 8 s on 4 vCPUs (AMD EPYC)."]}}